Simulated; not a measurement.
{"fragment": "N2O", "formula": "N2O", "covered_by": "CO*, 10 in the cell, or 9.8 a nm²", "face": "Ru(0001)", "about": "Part of a network of reactions for the thermal atomic layer deposition of Ru on itself. The slab was cut from the crystal at rev-vdW-DF2's lattice (a = 2.711, c = 4.276 Å), and is 6.4 Å thick, with its lowest 50% of atoms held. In rev-vdW-DF2's tests of this slab with Cl, CO and an adatom, a finer k-mesh than the energies' moved an energy of adsorption by up to 0.01 eV (0.5%), a wider cell (where the site was the same) by 0.01 eV (0.6%), and more held layers by 0.07 eV (3.3%), where the percentages are of those energies' mean size.", "method": "Plane-wave PAW DFT in our DFT code. rev-vdW-DF2 made the structures and vibrations, from starts that learned potentials proposed, and r²SCAN+rVV10, optB88-vdW and RPBE are single points on those structures. optB88-vdW is close kin to rev-vdW-DF2, so their agreement shows little. RPBE has no dispersion, so it binds large fragments too weakly, to the slab and to each other. A star marks what is adsorbed. Energies are electronic, with no zero-point energy unless they say so. PET-MAD ran with D3 dispersion. The slab is Ru64, with its lowest 32 atoms held, in a cell of 1.02 nm² by 25 Å, with a dipole correction. Its k-mesh is 2×2 shifted for structures and 3×3 shifted for energies, which are extrapolated from a Gaussian smearing of 0.2 eV. Each energy had a search for lower electronic states. rev-vdW-DF2's also tested for a magnet, and the other methods have spin only where it found one. In a bond or a structure the slab's atoms are marked (s) and the layer's (l), and z is from the slab's highest atom under the layer alone. Atoms count as bonded within 1.22 times the sum of their covalent radii plus 0.1 Å, and hollows of different stacking aren't told apart. Wavenumbers are with the slab held still, so by the reduced mass the stretch of a bond to one of its atoms is too low, by up to about half where that atom is much the lighter. The layer is held still too, so the stretch of a heavy atom's bond to one of its light atoms can be several times too low. The layer's copies are spectators, and whatever the equation names is added to them. Every structure has that same count, which stay whole on the slab but are arranged anew, and its energy is taken against the layer alone, as its own search arranged it, which needn't be the lowest way. What is added can squeeze the spectators into the rest of a small cell, which can cost more than on a wide face at this coverage. Only a metal atom that is added, bare or in a complex, may bond to spectators, and not if one of its ligands is their like. Any other bond to one counts as another species, and so as another step. Whether such a layer would form, or last at a process's temperature, isn't tested here.", "the_layer_alone_in_rev-vdW-DF2": {"copies_by_their_bonds": {"C to 3 Ru": 7, "C to 1 Ru": 3}}, "known_errors": ["Against 9 binding energies of H, O and small molecules on Ru, Rh and Ir, derived from measurements, the mean absolute error was 0.33 eV (29% of the mean size) in rev-vdW-DF2, 0.49 (43%) in r²SCAN+rVV10, 0.33 (29%) in optB88-vdW and 0.29 (25%) in RPBE. In rev-vdW-DF2, all of them were too strong. RPBE's error is mostly that of NH₃ and two alkanes, which it binds too weakly or not at all. In rev-vdW-DF2, 7 differences between them of over 0.2 eV (0.61 on average) were 25% off, and 100% had the right sign. So rev-vdW-DF2 missed our pass mark (0.2 eV and 25%, with differences under 50% off and 85% right in sign). Trends between faces are barely tested. No measured case had a halogen, a precursor or a large ligand, or was on Mo or a compound.", "That check is of clean faces. Among spectators only two values were checked, water's binding among O on Ru and CO's barrier to burning among O on Rh (with 0.44 of a layer, against the measured 0.5), and the mean absolute error was 0.18 eV (20% of the mean size) in rev-vdW-DF2, 0.33 (37%) in r²SCAN+rVV10, 0.18 (21%) in optB88-vdW and 0.27 (30%) in RPBE. These are too few for a pass.", "A lower arrangement may exist. A fragment that is no step's reactant has seldom had such a start.", "Of 161 random states and tops on covered faces, a search twice as long from another seed found one lower by over 0.1 eV for 29 (18%), by 1.12 eV at most, and only a higher one for 25. It found one for 1 of the 2 that had none.", "In 14 random cases with no spin in the narrower cells, VASP's r²SCAN+rVV10 gave the saddles' heights over their two ends within 0.008 eV of this program's on average (1.0% of their mean size), and 0.04 eV at worst."], "search": "The learned potential PET-MAD relaxed 56 starts, and then 32 changes to the lowest. The starts brought the free molecule down onto the layer or into a hole in it, or took its poses from the clean face, so a lower form may lie behind a barrier. Another learned potential relaxed the lowest again. DFT relaxed 6 of the proposed structures.", "reaction": "N2O(g) → N2O*", "its_energy_eV": {"covered": {"rev-vdW-DF2": -0.82, "r²SCAN+rVV10": -0.93, "optB88-vdW": -0.85, "RPBE": 0.11, "range": "1.04 eV, 154% of their mean size (0.11 eV without RPBE)", "signs": "differ, but only by RPBE's"}, "clean": {"rev-vdW-DF2": -1.25, "r²SCAN+rVV10": -1.47, "optB88-vdW": -1.22, "RPBE": -0.2}}, "rise_from_the_clean_face_eV": {"rev-vdW-DF2": 0.43, "r²SCAN+rVV10": 0.54, "optB88-vdW": 0.37, "RPBE": 0.32, "range": "0.22 eV, 53% of their mean size (0.17 eV without RPBE)", "signs": "agree"}, "entrance": "PET-MAD pressed the molecule through the layer onto the slab and lifted it off in several ways, and DFT relaxed only the highest point of the lowest one or two, with the height of its centre held and springs that keep its bonds from stretching far, which can raise it. A point whose layer then moved by over 0.8 Å is passed over, so the easiest way in may be lower. It lay 3.5 Å from the slab, and at -0.25 eV against the free molecule in rev-vdW-DF2. So no clear barrier over the gas was seen, but the potential may hide one further in. The layer moved by up to 0.3 Å in that relaxation, so a point further in may lie higher.", "in_rev-vdW-DF2": {"bonded": "N to 1 Ru", "bonded_on_the_clean_face": "N to 3 Ru; N to 1 Ru; O to 1 Ru", "bonds_to_the_slab_Å": {"N1–Ru(s)": [2.1]}, "own_bonds_Å": {"N1–N2": 1.14, "N2–O3": 1.18}, "bader_charge_e": -0.02, "bader_charges_e": {"N1": -0.09, "N2": 0.32, "O3": -0.25}, "work_function_eV": {"the_layer_alone": 6.91, "with_it": 6.71}, "wavenumbers_cm-1": "48 50 190 212 218 501 504 1314 2339", "to_the_nearest_spectators_Å": ["N1–C(l) 3.05", "N1–C(l) 3.05", "N1–C(l) 3.06"], "structure_Å": "N1 0.00 0.00 2.00; N2 -0.01 0.01 3.14; O3 -0.02 0.01 4.32; Ru(s) 0.01 -0.01 -0.10; C(l) 0.03 2.99 1.41; C(l) -2.57 -1.52 1.41; C(l) 0.01 -3.02 1.50"}, "doubts": ["Some of these results are doubtful; see the notes after them."], "notes_on_the_results": {"doubts": ["In rev-vdW-DF2 2 of 5 starts of N2O* on the clean face didn't stay as they were. The lowest of those became N2* + O*, 2.79 eV below the given state, which may be short-lived."]}, "run_times": ["a search for a fragment's layers with the learned potential PET-MAD (104 atoms): 2,716 s on 16 vCPUs (AMD EPYC).", "anneals by molecular dynamics, and relaxations with a learned potential, and not DFT (84 atoms): 67 s on one shared H100.", "relaxations with a learned potential, and not DFT, 2 runs (84 to 87 atoms): 2 s each on one shared H100.", "rev-vdW-DF2 relaxation of a slab in our DFT code, 10 runs (84 to 87 atoms): 60 to 538 s each on 16 vCPUs (AMD EPYC, Intel Xeon).", "rev-vdW-DF2 single point on a slab in our DFT code, with a search for lower electronic states, 5 runs (84 to 87 atoms): 28 to 656 s each on 16 vCPUs (AMD EPYC, Intel Xeon).", "a search for a fragment's poses with the learned potential PET-MAD (67 atoms): 562 s on 16 vCPUs (AMD EPYC).", "a search for a fragment's poses among spectators with the learned potential PET-MAD (87 atoms): 564 s on 16 vCPUs (AMD EPYC).", "r²SCAN+rVV10 single point on a slab in our DFT code, with a search for lower electronic states, 3 runs (84 to 87 atoms): 161 to 264 s each on 16 vCPUs (AMD EPYC, Intel Xeon).", "optB88-vdW single point on a slab in our DFT code, with a search for lower electronic states, 3 runs (84 to 87 atoms): 54 to 328 s each on 16 vCPUs (AMD EPYC, Intel Xeon).", "RPBE single point on a slab in our DFT code, with a search for lower electronic states, 3 runs (84 to 87 atoms): 47 to 111 s each on 16 vCPUs (AMD EPYC, Intel Xeon).", "rev-vdW-DF2 force constants of an adsorbate by finite differences in our DFT code (87 atoms): 311 s on 16 vCPUs (AMD EPYC).", "rev-vdW-DF2 relaxation with a molecule's height held in our DFT code, with the learned potential PET-MAD choosing the steps, 2 runs (87 atoms): 152 to 309 s each on 16 vCPUs (Intel Xeon)."]}